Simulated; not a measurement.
{"formula": "Cs2KSnBr6", "space_group": "I4/m", "property": "effective masses", "method": {"name": "r²SCAN+rVV10 without spin–orbit coupling or phonons, as the bare bands' conductivity masses, averaged over each edge's carriers at 300 K", "program": "The DFT code and BoltzTraP2 26.3.1"}, "notes": ["A carrier's mass is the harmonic mean over directions.", "The distance to the next band is the least at one k-point, among the states within 0.1 eV of the edge.", "Spin–orbit coupling on its heavy atoms can change the masses markedly.", "The moments are held in their order, which a real crystal may have lost at 300 K. Another order, even of nearly the same energy, can halve or double a heavy mass.", "The remaining notes are on the crystal's structure and ground state.", "r²SCAN+rVV10 can choose the wrong magnetic order, or give one to a crystal that really has none."], "caution": "Some of these results are doubtful; see the notes after them.", "structure": {"cell": {"a": 8.037, "c": 11.903}, "sites": [["Cs", "4d", 0, 0.5, 0.25], ["K", "2a", 0, 0, 0], ["Sn", "2b", 0, 0, 0.5], ["Br", "4e", 0, 0, 0.2659], ["Br", "8h", 0.2032, 0.3288, 0]], "relaxed_in": "r²SCAN+rVV10", "starting_structure": "a calculated one from the Open Quantum Materials Database"}, "values": {"electron_mass_mₑ": 3.8, "electron_masses_by_direction_mₑ": {"in the ab plane": 3.5, "along c": 4.6}, "electron_density_of_states_mass_mₑ": 3.5, "effective_density_of_conduction_states_at_300_K_per_cm3": 1.7e+20, "distance_to_the_next_conduction_band_of_its_spin_eV": 3.3, "hole_mass_mₑ": 2.7, "hole_masses_by_direction_mₑ": {"in the ab plane": 3.0, "along c": 2.3}, "hole_density_of_states_mass_mₑ": 3.5, "effective_density_of_valence_states_at_300_K_per_cm3": 1.6e+20, "distance_to_the_next_valence_band_of_its_spin_eV": 1.79}, "ground_state": {"method": "r²SCAN+rVV10", "program": "dft", "energy_above_hull_meV_per_atom": 67, "magnetic_order": "antiferromagnetic"}, "notes_on_the_results": {"notes": ["The gap of these bands, 0.23 eV, is well under HSE06's, 0.68, so their edges may be other states than the real ones, or have other shapes.", "The magnetic cell is twice as large as the crystal's primitive cell. That folds the bands, so the next band can be the same one, brought from another wavevector.", "The remaining notes are on the crystal's structure and ground state.", "In r²SCAN+rVV10, a gap as narrow as this crystal's is often half the real one, or less.", "By the formula's charges, its Sn has a partly filled s shell, so in the real crystal those ions may split into two valences, and have no moments. In our tests the lowest forms of BaBiO₃, SrBiO₃ and BiO₂ had two Bi sites and no moments."], "on_the_method": {"known_error": "We have no test on magnets or on bands as narrow as its electrons', whose masses depend strongly on the functional, and whose real carriers often hop as small polarons."}}, "run_times": {"this_property": ["r²SCAN+rVV10 single point with band energies, 5 runs (20 atoms, 108 k-points, spin-polarised): from 34 s (bands at 16 k-points) to 4.0 min (bands at 320 k-points) on 16 vCPUs (Intel Xeon), summing to 9.9 min.", "BoltzTraP2, band interpolation and Boltzmann transport (20 atoms, 4 bands, 299 irreducible k-points): 2 s on 4 vCPUs (AMD EPYC).", "Together these used 2.6 vCPU-hours."]}}